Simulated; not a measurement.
{"formula": "CaRuSi3", "space_group": "I4mm", "property": "plasma frequency and Fermi velocity", "method": {"name": "r²SCAN", "program": "The DFT code and BoltzTraP2 26.3.1", "known_error": "In our tests on 28 metals, its plasma frequencies missed the measured ones by 13% in the median and were mostly too high, most of all in the magnets Fe and FeSn, at 1.7 and 2.6 times the measured."}, "notes": ["BoltzTraP2 interpolated the bands from 264 irreducible k-points. The sums over the Fermi surface are at 300 K, without spin–orbit coupling. The plasma frequency is Drude's, unscreened. All electrons are taken to have one mean free path λ, which isn't calculated. Correlations that make electrons heavier are left out."], "structure": {"cell": {"a": 4.114, "c": 10.134}, "sites": [["Ca", "2a", 0, 0, 0], ["Ru", "2a", 0, 0, 0.3487], ["Si", "2a", 0, 0, 0.5845], ["Si", "4b", 0, 0.5, 0.2369]], "relaxed_in": "r²SCAN", "starting_structure": "a calculated one from the Alexandria database"}, "values": {"plasma_frequency_eV": 4.52, "rms_fermi_velocity_1e5_m_per_s": 5.93, "resistivity_times_mean_free_path_1e-16_ohm_m2": 14.9, "lowest_plasma_frequency_eV": 3.96, "highest_plasma_frequency_eV": 4.77, "resistivity_times_mean_free_path_along_best_axis_1e-16_ohm_m2": 13.4, "resistivity_times_mean_free_path_along_worst_axis_1e-16_ohm_m2": 19.1}, "ground_state": {"method": "r²SCAN", "program": "dft", "energy_above_hull_meV_per_atom": 92, "magnetic_order": "none"}, "notes_on_the_results": {"notes": ["The plasma frequency is 4.77 eV in the ab plane and 3.96 along c, with a root mean square of 4.52. On their own k-mesh, these sums have 0.38 states per eV and atom at the Fermi level.", "The resistivity times λ is 13.4 × 10⁻¹⁶ Ω m² in the ab plane and 19.1 along c, with a harmonic mean of 14.9."]}, "run_times": {"this_property": ["r²SCAN single point with band energies, 3 runs (5 atoms, 512 k-points): from 11 s (bands at 89 k-points) to 19 s (bands at 320 k-points) on 4 vCPUs (AMD EPYC), summing to 47 s.", "BoltzTraP2, band interpolation and Boltzmann transport, 2 runs (5 atoms, 4 bands): 7 s (89 irreducible k-points) and 8 s (264 irreducible k-points) on 4 vCPUs (AMD EPYC).", "Together these used 4.1 vCPU-minutes."]}}